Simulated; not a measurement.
{"formula": "Sr2LaSbO6", "space_group": "R-3", "property": "elastic stiffness", "method": {"name": "r²SCAN, from the stresses under strains of about 1% with the atoms relaxed, at 0 K", "program": "dft", "known_error": "In our tests of r²SCAN on semiconductors and insulators without moments, the bulk modulus was typically 6% from the measured one (167 crystals), and the shear modulus 4%, mostly too high (57)."}, "notes": ["The constants are the independent ones, in Voigt's notation, with x along a and y in the plane of a and b.", "The first three moduli are a polycrystal's, as Hill's means of Reuss's and Voigt's bounds, and they give the sound speeds and the Debye temperature. The hydrostatic bulk modulus is a single crystal's, in the limit of zero pressure. The minimum conductivity is Cahill's estimate of what vibrations alone would carry in the same solid fully disordered, at high temperature, and isn't the crystal's.", "An elastically stable crystal can still have unstable vibrations.", "The values leave out spin–orbit coupling.", "The remaining notes are on the crystal's structure and ground state.", "The gap in r²SCAN is typically 20 to 30% too narrow, by our tests."], "caution": "The crystal's structure or ground state is in some doubt; see the notes after the results.", "values": {"bulk_modulus_GPa": 126, "shear_modulus_GPa": 49.4, "young_modulus_GPa": 131, "poisson_ratio": 0.33, "elastically_stable": true, "elastic_constants_GPa": {"C11": 221, "C12": 105, "C13": 76.8, "C33": 186, "C44": 44.6, "C14": -20.6, "C15": -5.0}, "density_g_per_cm3": 5.8, "hydrostatic_bulk_modulus_GPa": 125, "bulk_modulus_bounds_GPa": [125, 127], "shear_modulus_bounds_GPa": [44.8, 54.1], "universal_anisotropy_index": 1.1, "bulk_over_shear_modulus": 2.55, "young_moduli_along_x_y_z_GPa": [140, 140, 150], "linear_compressibilities_along_x_y_z_per_TPa": [2.24, 2.24, 3.52], "longitudinal_sound_speed_km_per_s": 5.76, "transverse_sound_speed_km_per_s": 2.92, "mean_sound_speed_km_per_s": 3.27, "debye_temperature_K": 393, "minimum_lattice_thermal_conductivity_W_per_m_K": 1.0}, "measured": ["Measured on Sr2LaSbO6 (cubic, Fm-3m): density 5.91 g/cm³."], "structure": {"cell": {"a": 6.062, "c": 14.357}, "sites": [["Sr", "6c", 0, 0, 0.2623], ["La", "3a", 0, 0, 0], ["Sb", "3b", 0, 0, 0.5], ["O", "18f", 0.0404, 0.433, 0.2475]], "relaxed_in": "r²SCAN", "starting_structure": "a calculated one from the Open Quantum Materials Database"}, "ground_state": {"method": "r²SCAN", "program": "dft", "energy_above_hull_meV_per_atom": 12, "magnetic_order": "none"}, "notes_on_the_results": {"notes": ["The remaining notes are on the crystal's structure and ground state.", "The crystal lies 12 meV per atom above another structure of this formula, one from the Materials Project in space group P2_1/c."]}, "run_times": {"this_property": ["r²SCAN relaxation in a fixed cell for the elastic constants, 4 runs (10 atoms, 5×5×5 k-mesh, 4 steps): 10 to 14 s each on 16 vCPUs (AMD EPYC), summing to 49 s.", "r²SCAN relaxation in a fixed cell for the elastic constants (10 atoms, 5×5×5 k-mesh, 3 steps): 17 s on 4 vCPUs (AMD EPYC).", "Together these used 14 vCPU-minutes."]}}